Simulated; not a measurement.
{"formula": "Ba2ScAlO5", "space_group": "Cm", "property": "refractive index and optical absorption", "method": {"name": "r²SCAN by independent particles, moved to HSE06's gap, without excitons, local fields, phonons or spin–orbit coupling", "program": "dft", "known_error": "In our tests on 54 crystals with direct gaps over 1.2 eV, it missed the refractive index measured below the gap by 3% on average, while Abbe numbers were about a quarter too high, and absorption near the edge was often only half the measured."}, "notes": ["The onsets share the error of HSE06's gap. In our tests on 150 semiconductors to which it gave 1 to 4 eV, HSE06 missed the measured gap by 0.3 eV on average, and was up to about 1 eV too narrow in ionic ones.", "The remaining notes are on the crystal's structure and ground state.", "The gap in r²SCAN is typically 20 to 30% too narrow, by our tests."], "values": {"refractive_index_at_long_wavelengths": 1.89, "electronic_permittivity": 3.58, "refractive_index_at_589_nm": 1.93, "refractive_index_at_589_nm_by_polarisation": {"at 6° from a": 1.92, "along b": 1.93, "nearly perpendicular to the ab plane": 1.94}, "birefringence_at_long_wavelengths": 0.02, "birefringence_at_589_nm": 0.026, "abbe_number": 33, "onset_of_direct_absorption_at_1_per_μm_eV": 3.88, "onset_above_band_gap_eV": 0.57, "onset_of_direct_absorption_at_10_per_μm_eV": 6.03, "direct_absorption_at_589_nm_per_μm": 0, "efficiency_of_an_ideal_solar_cell_0.5_μm_thick_by_direct_absorption_percent": 0.5}, "structure": {"cell": {"a": 10.069, "b": 5.774, "c": 14.472, "beta": 90.61}, "sites": [["Ba", "2a", 0, 0, 0], ["Ba", "2a", 0.0024, 0, 0.2993], ["Ba", "2a", 0.3193, 0, 0.1497], ["Ba", "2a", 0.3504, 0, 0.658], ["Ba", "2a", 0.667, 0, 0.8343], ["Ba", "2a", 0.6768, 0, 0.4601], ["Sc", "2a", 0.008, 0, 0.5373], ["Sc", "2a", 0.3309, 0, 0.9075], ["Sc", "2a", 0.3377, 0, 0.3909], ["Al", "2a", 0.6447, 0, 0.0516], ["Al", "2a", 0.647, 0, 0.2439], ["Al", "2a", 0.9906, 0, 0.7732], ["O", "2a", 0.1653, 0, 0.7881], ["O", "2a", 0.1976, 0, 0.5095], ["O", "2a", 0.489, 0, 0.9925], ["O", "2a", 0.4933, 0, 0.3026], ["O", "2a", 0.9226, 0, 0.6606], ["O", "4b", 0.1182, 0.2871, 0.1475], ["O", "4b", 0.2372, 0.2665, 0.9845], ["O", "4b", 0.242, 0.2673, 0.311], ["O", "4b", 0.4252, 0.2499, 0.8236], ["O", "4b", 0.4386, 0.2415, 0.4714]], "relaxed_in": "r²SCAN", "starting_structure": "a calculated one from the Alexandria database"}, "ground_state": {"method": "r²SCAN", "program": "dft", "energy_above_hull_meV_per_atom": 71, "magnetic_order": "none"}, "notes_on_the_results": {"notes": ["Every transition is moved up by 0.95 eV, which makes the least direct gap 3.31 eV, as in HSE06. That is also its band gap.", "The transition across r²SCAN's least direct gap, at Γ, is weak: its Kane energy 2|p|²/m is 0.01 eV, as a mean over polarisations. No transition at that point up to 3.0 eV higher has a mean Kane energy of 1 eV.", "Direct absorption that is under 1 per μm, but can still matter in a thick piece, begins at the least direct gap of 3.31 eV.", "Some polarisation reaches 1 per μm at 3.64 eV, and at 4.04 eV all of them do, a spread of 0.40 eV. The first polarisation lies along b and the last at 7° from a, 90° apart."]}, "run_times": {"this_property": ["HSE06 single point with band energies (27 atoms, 30 k-points, bands at 4 k-points): 55 s on 16 vCPUs (AMD EPYC).", "r²SCAN single point with independent-particle optics (27 atoms, 50 k-points, 228 bands, k·p interpolation between the k-points): 45 s on 16 vCPUs (AMD EPYC).", "r²SCAN single point with independent-particle optics (27 atoms, 50 k-points, 1 k-point for the optics, 85 empty bands): 27 s on 16 vCPUs (AMD EPYC).", "Together these used 34 vCPU-minutes."]}}